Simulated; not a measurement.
{"formula": "V2P5O16", "space_group": "P2/c", "property": "surface energy and work function", "of": {"face": "(0 0 1)", "termination": "O, with PO at 1.29 Å beneath it as cut"}, "method": {"name": "r²SCAN on a slab", "program": "dft", "known_error": "In our r²SCAN tests on four faces of Fe and Ni, work functions were 0.25 to 1.0 eV too low, and Fe's mean surface energy matched measurement; other magnets' are untested."}, "notes": ["The slab was started in the crystal's magnetic order, and no other was tried at the face.", "The surface stress is rough: in our test on one face of a metal, it went from 0.8 to 1.9 N/m with the mesh and the thickness.", "The moments are sizes, for each element's outermost atoms, however deep those lie. Each is within a sphere whose radius is about 0.4 of its atom's shortest bond, so a change in that bond at the face changes the value by that alone.", "The cut breaks 5.9 V–O (1.95 Å) bonds per nm², for the two new faces together.", "The slab's atoms weren't shaken in DFT, so any distortion that orders the orbitals at the face may have been missed. In our tests with a U on six faces whose ions have a choice of orbitals, shaking lowered two surface energies, by 12 and 23%.", "The slab is bare and stoichiometric. A learned potential (PET-OMat) chose its cut and starting positions, from which r²SCAN relaxed it. A reconstruction may have been missed, and no other thickness was tried.", "The remaining notes are on the crystal's structure and ground state.", "Without a U, r²SCAN can turn an insulating oxide or halide with moments into a metal.", "r²SCAN can give a metal moments that are too large, or that the real one lacks, and can choose the wrong order."], "caution": "Some of these results are doubtful; see the notes after them.", "values": {"surface_energy_J_per_m2": 0.76, "work_function_eV": 7.43, "tensile_surface_stress_averaged_over_directions_N_per_m": 0.8, "outer_atoms_move_out_from_slab_middle_A": {"O": 0.12}, "moment_within_spheres_of_topmost_atoms_μB": {"V": 1.11}, "their_moment_within_spheres_in_the_crystal_μB": {"V": 1.18}}, "structure": {"cell": {"a": 5.036, "b": 6.719, "c": 18.824, "beta": 90}, "sites": [["V", "4g", 0.2463, 0.1798, 0.4063], ["P", "2e", 0, 0.2661, 0.25], ["P", "4g", 0.2473, 0.1252, 0.5765], ["P", "4g", 0.2604, 0.4617, 0.1304], ["O", "4g", 0.0352, 0.044, 0.9263], ["O", "4g", 0.0638, 0.3615, 0.0831], ["O", "4g", 0.1519, 0.1509, 0.304], ["O", "4g", 0.2007, 0.415, 0.212], ["O", "4g", 0.2234, 0.3069, 0.6319], ["O", "4g", 0.3378, 0.2106, 0.5064], ["O", "4g", 0.4386, 0.0171, 0.1113], ["O", "4g", 0.4517, 0.4168, 0.383]], "relaxed_in": "r²SCAN", "starting_structure": "a calculated one from the Materials Project", "slab": {"atoms": 46, "thickness_A": 18.8, "surface_cell": {"a": 5.04, "b": 6.72, "gamma": 90.0}}}, "ground_state": {"method": "r²SCAN", "program": "dft", "energy_above_hull_meV_per_atom": 0, "magnetic_order": "ferromagnetic", "kind_of_order_is_decided_in_this_method": false}, "notes_on_the_results": {"notes": ["In r²SCAN+U (U = 1 eV on V) the crystal is a metal. Here it's relaxed and cut without the U, which our slabs keep only for closed shells, or for magnets with a clear gap. The slab's d or f electrons may still have settled in other orbitals than the crystal's, which isn't checked directly.", "The remaining notes are on the crystal's structure and ground state.", "The magnetic order is undecided, since the lowest states are too close to rank with confidence.", "The ground state's Fermi level lies about 0.6 eV above a gap of about 1.8 eV, with 6 electrons between them for every 46 atoms, and about 0.2 eV below a gap of about 0.3 eV, with 2 holes between them for every 46 atoms."]}, "run_times": {"this_property": ["The learned potential PET-OMat, first guess at the structure, which DFT may not use (46 atoms): 14 s on 4 vCPUs (AMD EPYC).", "The learned potential PET-OMat, screening and relaxations of candidate slabs, 4 runs: from 4.5 min (at most 96 atoms, 1 face) to 21 min (at most 200 atoms, 9 faces) on 16 vCPUs (AMD EPYC), summing to 42 min.", "r²SCAN relaxation in a fixed cell, 4 runs (spin-polarised, cell with vacuum): from 3.9 min (92 atoms, 16 k-points, 9 steps) to 5.3 min (92 atoms, 16 k-points, 8 steps) on 16 vCPUs (AMD EPYC), summing to 19 min.", "r²SCAN single point, 4 runs (spin-polarised, cell with vacuum): from 3.7 min (46 atoms, 99 k-points) to 7.8 min (92 atoms, 33 k-points) on 16 vCPUs (AMD EPYC), summing to 20 min.", "r²SCAN single point (46 atoms, 396 k-points, spin-polarised): 2.5 min on 16 vCPUs (AMD EPYC 9R45).", "r²SCAN single point, 2 runs (46 atoms, spin-polarised): 7 s (330 k-points) and 12 s (363 k-points) on one H100 GPU.", "Together these used 22 vCPU-hours and 20 s of an H100.", "These runs were for 4 cuts of its faces together."]}}